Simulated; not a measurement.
{"formula": "RaHg5", "space_group": "P6/mmm", "property": "electric field gradients and quadrupole couplings", "method": {"name": "r²SCAN", "program": "dft", "known_error": "These runs use's own PAW data, which differ from the ground state's."}, "notes": ["The gradients are for atoms at rest. Vzz is the tensor's principal value of largest size. A coupling is the size of eQVzz/h, for the isotope's tabulated quadrupole moment Q (Stone, IAEA, INDC(NDS)-0833, 2021). A site's number counts its element's sites in the structure's order.", "Spin–orbit coupling is left out, which can move the gradients at and beside Hg. In our tests it moved some heavy elements' by next to nothing, and Bi's in Bi₂Se₃ by over half.", "The remaining notes are on the crystal's structure and ground state.", "Nearly all the compounds of Ra from which the hull is built are copies of like elements' compounds, so a missing competing phase is likelier than usual."], "caution": "Some of these results are doubtful; see the notes after them.", "structure": {"cell": {"a": 5.354, "c": 7.208}, "sites": [["Ra", "1a", 0, 0, 0], ["Hg", "1b", 0, 0, 0.5], ["Hg", "4h", "1/3", "2/3", 0.2829]], "relaxed_in": "r²SCAN", "starting_structure": "a guess, made by putting other elements into another crystal's structure, with its cell estimated from like compounds, by learned potentials and a fit to DFT's volumes"}, "values": {"sites": {"Ra": {"Vzz_1e21_V_per_m2": null}, "Hg1": {"Vzz_1e21_V_per_m2": 10.8, "asymmetry": 0.01, "Vzz_axis": "along c (towards a neighbouring Ra)", "isotope": "201Hg", "quadrupole_coupling_size_MHz": 101, "highest_NQR_line_MHz": 50.4}, "Hg2": {"Vzz_1e21_V_per_m2": 8.14, "asymmetry": 0.01, "Vzz_axis": "along c (towards a neighbouring Hg)", "isotope": "201Hg", "quadrupole_coupling_size_MHz": 76.2, "highest_NQR_line_MHz": 38.1}}}, "ground_state": {"method": "r²SCAN", "program": "dft", "energy_above_hull_meV_per_atom": 5, "magnetic_order": "none"}, "notes_on_the_results": {"notes": ["In 10²¹ V/m², Vzz comes out as −0.66 (asymmetry 0.17) at Ra. That isn't given as a value, since it changes much with the k-points.", "We haven't compared a gradient at Hg1 and Hg2 with measurement, so the known error doesn't cover it.", "The remaining notes are on the crystal's structure and ground state.", "The crystal's relaxation began in space group C2/m with 6 atoms in the primitive cell, and ended within 0.03 Å of the higher symmetry of space group P6/mmm."]}, "run_times": {"this_property": ["r²SCAN single point with electric field gradients (6 atoms, 2,250 k-points): 1.8 min on 16 vCPUs (Intel Xeon).", "r²SCAN single point with electric field gradients on a coarser k-mesh as a check (6 atoms, 1,152 k-points): 58 s on 4 vCPUs (Intel Xeon).", "Together these used 32 vCPU-minutes."]}}